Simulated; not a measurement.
{"formula": "Cu3TaS4", "space_group": "P-43m", "property": "point defect", "of": {"defect": "interstitial H"}, "method": {"name": "DD-RSH-CAM supercell at one k-point, with the atoms held where r²SCAN left them after a search in PBEsol, and corrected for its size", "program": "VASP 6.6.1, with our DFT code for the band gap and the permittivities, and pydefect 0.10.1 for the correction", "known_error": "Hydrogen's levels were 0.13 eV from measured ones on average in eight semiconductors."}, "notes": ["Charges from +1 to −1 were calculated, in a supercell of 48 atoms whose images lie 9.5 Å apart. There, at one mean-value k-point, away from Γ, VASP relaxed ten defect structures with PBEsol, and then, with r²SCAN, the best at each charge that the defect held. A relaxation stops, often at its first step in the second functional, once it is predicted to gain under 4 meV more in the first or 8 meV in the second, and that gain is counted. One that runs out of steps may have up to 50 meV left. The size correction (after Kumagai and Oba) uses a static permittivity of 6.1.", "Only its likeliest places were calculated, so a lower one may have been missed. Only the nearest neighbours are listed, so longer bonds may be left out.", "The remaining notes are on the crystal's structure and ground state.", "r²SCAN puts Cu's and Ag's filled d levels too high, so such a compound's gap is typically 0.6 to 1.1 eV too narrow, and can close."], "caution": "Some of these results are doubtful; see the notes after them.", "structure": {"cell": {"a": 5.493}, "sites": [["Cu", "3c", 0, 0.5, 0.5], ["Ta", "1b", 0.5, 0.5, 0.5], ["S", "4e", 0.2576, 0.2576, 0.2576]], "relaxed_in": "r²SCAN", "starting_structure": "a calculated one from the Materials Project"}, "values": {"host_band_gap_eV": 3.6, "stable_charges": [1, 0, -1], "transition_levels": [{"charges": "+1/0", "above_valence_band_eV": 2.06, "below_conduction_band_eV": 1.54}, {"charges": "0/-1", "above_valence_band_eV": 2.09, "below_conduction_band_eV": 1.51}]}, "ground_state": {"method": "r²SCAN", "program": "our DFT code", "energy_above_hull_meV_per_atom": 0, "magnetic_order": "none"}, "notes_on_the_results": {"notes": ["VASP then ran DD-RSH-CAM on three of the defect's structures and on the perfect cell, with the atoms held. Those are the states that were stable in r²SCAN or might become so, and the hybrid hasn't tested any other charge. The valence-band top is the perfect cell's highest level, moved by r²SCAN's step from its k-point to the true top, and the gap of 3.6 eV is DD-RSH-CAM's by our DFT code. These values leave out spin–orbit coupling, which narrows the ground state's gap by 0.05 eV. DD-RSH-CAM's share of exact exchange falls from 100% at short range to 17% at long range, which is the inverse of the crystal's electronic permittivity, and is half way between at 0.4 Å. Where a band edge is made of d levels whose shell isn't full, DD-RSH-CAM's gap can be far too wide: by 1 to 3 eV in the monoxides from MnO to NiO (Liu et al., 2020, J. Phys.: Condens. Matter 32, 015502). In our tests it is 0.7 eV too wide in TiO₂, whose shell is empty, and in LiCoO₂, whose cobalt has no moment, it is 6.5 eV where HSE06 gives 4.2. In our tests DD-RSH-CAM gives Cu₂O its measured gap, but makes those of CuCl, CuBr and CuI 0.5 to 0.8 eV too wide.", "As the Fermi level rises through the gap, the defect's charge goes from +1 to 0, then −1. (+1/0) lies 2.06 eV above the valence-band top and 1.54 eV below the conduction-band bottom. (0/−1) lies 2.09 eV above the valence-band top and 1.51 eV below the conduction-band bottom.", "Counting from the valence-band top, the study from r²SCAN's energies, in HSE06's gap of 2.9 eV, has (+1/0) at 1.42 eV; (0/−1) at 1.77 eV. That puts (+1/0) 1.50 eV and (0/−1) 1.15 eV below HSE06's conduction-band bottom.", "At a charge of +1, it has 1 S at 1.35 Å. At a charge of 0, with one unpaired electron and 54% of the atoms' spin on one Cu, it has 1 Cu at 1.63 Å and 1 Ta at 1.98 Å. At a charge of −1, it has 1 Ta at 1.79 Å and 1 Cu at 2.14 Å.", "The charge 0 is stable by only 0.01 eV, which is within this method's error, so it may not be stable at all."]}, "run_times": {"this_property": ["Our DFT code, r²SCAN DFPT permittivity and Born charges with their ground state (8 atoms, 5×5×5 k-mesh, further k-points of its own for the field's response): 19 s on 4 vCPUs (AMD EPYC).", "Our DFT code, RPA@r²SCAN dielectric matrix at one q-point with its ground state (8 atoms, 4 k-points, 692 empty bands, 150 eV screening cutoff): 10 s on 16 vCPUs (Intel Xeon).", "Our DFT code, DD-RSH-CAM single point (8 atoms, 54 k-points): 10 s on 16 vCPUs (AMD EPYC 9R45).", "Our DFT code, DD-RSH-CAM's screened stand-in single point with band energies (8 atoms, 54 k-points, bands at 4 k-points): 57 s on 16 vCPUs (Intel Xeon).", "Our DFT code, r²SCAN single point (8 atoms, 54 k-points): 5 s on 4 vCPUs (AMD EPYC 9R45).", "Our DFT code, HSE06 single point with band energies (8 atoms, 54 k-points, bands at 4 k-points): 18 s on 16 vCPUs (AMD EPYC).", "Our DFT code, r²SCAN single point with band energies (8 atoms, 108 k-points, bands at 4 k-points): 3 s on 4 vCPUs (AMD EPYC).", "Our DFT code, r²SCAN DFPT Γ-point phonons, permittivity and Born charges with their ground state (8 atoms, 5×5×5 k-mesh, further k-points of its own for the field's response): 19 s on 16 vCPUs (AMD EPYC).", "pydefect, finite-size charge corrections, 12 runs: 2 to 3 s each on 4 vCPUs, summing to 25 s.", "Its runs, timed or not, include those on the perfect crystal, and the semilocal search for the defect's structures."]}}